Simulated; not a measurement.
{"material": "amorphous SiO₂/largely crystalline HfO₂ with an oxide layer of 75% Ba and 25% Cs", "family": "dipole layers between amorphous silica and largely crystalline hafnia", "design": {"dopant": "Ba", "codopant": "Cs", "share": 25}, "added_cations_1e14_per_cm2": {"Ba": 5.44, "Cs": 1.81}, "method": "Learned potentials made this structure. NEP89 quenched the two films, and PET-MAD relaxed them, and then, with every mass set to 25 u, melted the middle of the stack at 5000 K, held it at 3200 K for 4.5 ps, cooled it to 1400 K in 9 ps and then to 100 K, and relaxed it. r²SCAN at 500 eV (PAW, Γ point, dipole correction) then relaxed it for up to 12 steps, towards 0.12 eV/Å. Atoms tagged 0 stayed where the potentials put them, and those tagged 2 moved as one body. The undoped stacks' and crystalline oxides' values were calculated beforehand in the DFT code, with the same PAW files. A threshold shift is the vacuum step of a blank, which is the same stack with a layer of HfO₂, less this stack's.", "check_against_measurements": "This method missed its check: for six elements, differences between mean shifts were 0.32 V off, where 0.25 was allowed and predicting no change gives 0.44. That supports a large change's direction, and not its size. The other quantities are unchecked. No measured shift was compared for Ba. No measured shift was compared for Cs.", "limits": "There is no silicon channel, gate metal or fixed charge, and the layer was put at the interface by hand. The potentials have no explicit long-range electrostatics. PET-MAD's energies favour large dipoles more than r²SCAN's do, so it probably exaggerates differences between layers. The slab's free faces can set its gap. The melt's height is fixed by an assumed volume for each oxide, which the added thickness mostly repeats.", "note": "This is one small glass. Its step scatters from glass to glass by 0.6 to 1.2 V, depending on the layer, so only the mean of many is a prediction. A state's shares are as the DFT code divides it among the atoms, and another division would give other shares.", "zero_of_the_shifts": "The blank only adds HfO₂ to HfO₂, which should shift nothing, yet its vacuum step lies 0.26 ± 0.05 V from that of the stack with no layer, for an unknown cause. So the zero of these shifts is unsure by about that much, and those from the blank were mostly more negative than the measured ones.", "threshold_shift_of_all_cells_V": {"mean": -1.542, "standard_error": 0.089, "cells": 127, "mean_from_the_stack_with_no_layer": -1.273}, "r2SCAN": {"vacuum_step_hafnia_less_silica_eV": -0.426, "slab_gap_eV": 3.696, "highest_filled_state_shares": {"O": 0.95, "Si": 0.0, "Hf": 0.05, "Ba": 0.01, "Cs": 0.0}, "lowest_empty_state_shares": {"O": 0.49, "Si": 0.04, "Hf": 0.09, "Ba": 0.18, "Cs": 0.2}, "threshold_shift_V": -1.002, "largest_force_left_eV_per_angstrom": 0.237, "dopants": {"Ba": {"effective_coordination_number": 5.9, "oxygen_bond_angstrom": 2.684, "share_of_its_oxygens_on_Si": 0.39, "share_of_its_oxygens_on_Hf": 0.68}, "Cs": {"effective_coordination_number": 5.07, "oxygen_bond_angstrom": 3.081, "share_of_its_oxygens_on_Si": 0.67, "share_of_its_oxygens_on_Hf": 0.33}}, "Si_O_Si_bridges": 45, "oxygens_on_one_Si": 7, "O_O_bonds": 0}, "structure_from_the_learned_potentials": {"cell_angstrom": [10.5, 10.5, 30.0], "elements": "O Si Si Si O O O Si O O O Si Si O Si O Si Si Si O Si O O Si O O O Si Si O O O O O Si O O Si O O Si O O O O Si O O Si O O O O Si O Si O O O Si Si O O Si O O O O O O O O O O O O O O O Hf O O O Hf O O O Hf O O Hf O Hf O O O O Hf O O O Hf O O Hf O O Hf Hf Hf O O O Hf O Hf O O O O O Hf Hf Hf Hf O O O Hf Hf O O Hf O O O Hf Hf Hf O Hf O O O Ba O O O Ba O O O Ba O Cs Ba Ba Cs Ba", "tags": "001111000001101110010001101001100011101001111100110101001111100011011110122121111112121212212111211222211221211221212212121221111222122211212221111111111111111", "positions_angstrom": [[3.377, 3.662, 5.99], [4.443, 4.417, 6.974], [7.092, 6.482, 9.176], [3.669, 1.032, 12.473], [7.561, 6.968, 12.889], [1.446, 6.248, 12.047], [4.053, 10.207, 8.439], [3.452, 9.07, 7.436], [10.32, 10.194, 5.804], [0.429, 7.787, 7.087], [9.6, 4.135, 7.302], [3.478, 8.721, 11.993], [4.778, 10.28, 9.912], [0.727, 4.237, 5.346], [0.314, 3.536, 16.69], [3.6, 5.422, 10.788], [0.803, 7.62, 11.422], [1.226, 7.245, 8.436], [0.24, 4.218, 8.42], [3.364, 4.932, 13.513], [5.361, 7.169, 6.918], [0.87, 9.965, 8.259], [9.397, 2.346, 5.313], [8.25, 7.81, 11.74], [0.741, 1.226, 10.138], [4.699, 8.564, 6.532], [8.455, 1.388, 11.345], [9.644, 3.925, 5.715], [10.428, 0.563, 8.934], [1.856, 8.801, 11.824], [9.057, 10.321, 9.449], [4.219, 6.012, 6.851], [7.773, 5.666, 7.946], [6.551, 6.678, 5.926], [1.276, 2.286, 11.247], [4.504, 1.82, 13.541], [10.09, 3.708, 9.799], [0.819, 9.331, 6.759], [0.701, 4.588, 15.495], [2.749, 7.837, 8.274], [1.814, 3.294, 6.193], [8.059, 7.334, 10.164], [2.073, 1.474, 12.438], [4.093, 0.894, 10.886], [1.18, 2.184, 16.456], [3.037, 5.829, 12.26], [6.019, 4.172, 6.582], [0.948, 5.666, 8.532], [7.893, 0.074, 10.556], [6.389, 0.059, 9.885], [9.992, 1.498, 7.68], [9.872, 7.83, 12.119], [1.41, 1.772, 5.783], [3.83, 3.955, 10.108], [2.364, 9.515, 6.308], [7.235, 5.285, 6.436], [3.797, 9.938, 13.019], [5.194, 3.328, 10.8], [0.616, 7.732, 9.846], [8.965, 2.943, 10.84], [6.709, 3.88, 10.56], [4.112, 3.984, 8.499], [5.928, 7.349, 8.446], [10.37, 1.303, 6.099], [6.396, 5.398, 10.138], [10.392, 2.855, 11.966], [1.483, 3.366, 7.791], [4.395, 8.873, 10.672], [3.791, 7.279, 12.654], [7.686, 2.998, 9.628], [2.437, 3.202, 10.55], [8.346, 4.826, 5.32], [9.811, 9.442, 19.222], [3.42, 5.346, 22.87], [10.419, 0.094, 22.866], [8.602, 1.41, 20.996], [6.918, 7.873, 22.679], [6.391, 7.009, 18.737], [5.076, 9.278, 20.901], [3.406, 8.142, 20.574], [5.217, 6.638, 20.968], [6.638, 4.118, 18.511], [4.074, 9.27, 18.513], [10.42, 3.872, 24.255], [1.785, 9.205, 20.429], [8.668, 2.578, 24.626], [7.021, 9.582, 19.292], [1.669, 1.208, 23.149], [3.441, 6.791, 19.017], [5.168, 7.83, 24.635], [3.42, 3.87, 24.252], [5.175, 1.459, 21.085], [5.171, 1.207, 23.149], [10.128, 1.751, 18.903], [0.418, 6.902, 18.878], [0.64, 4.309, 18.128], [3.418, 2.619, 22.666], [4.956, 7.719, 17.505], [6.809, 1.658, 19.023], [1.673, 5.018, 24.686], [3.419, 0.092, 22.863], [8.669, 6.464, 23.166], [1.668, 2.578, 24.62], [7.901, 3.919, 11.775], [1.798, 5.45, 19.346], [8.67, 10.274, 24.683], [10.42, 5.348, 22.874], [6.759, 8.014, 20.559], [10.418, 9.127, 24.262], [7.11, 2.72, 16.944], [1.748, 6.694, 21.065], [5.169, 2.576, 24.621], [10.412, 2.623, 22.668], [10.389, 2.748, 20.571], [5.17, 5.017, 24.685], [0.076, 8.08, 20.453], [10.41, 7.874, 22.68], [8.667, 7.831, 24.641], [1.664, 1.543, 21.005], [6.918, 2.621, 22.667], [3.4, 4.18, 18.94], [8.669, 1.211, 23.152], [7.013, 2.956, 20.565], [5.172, 6.459, 23.163], [6.921, 3.87, 24.254], [4.656, 5.838, 16.973], [5.218, 3.956, 20.737], [1.534, 4.019, 20.701], [5.242, 0.271, 19.453], [3.419, 9.126, 24.258], [6.921, 5.346, 22.871], [1.67, 10.273, 24.68], [3.354, 2.747, 20.533], [5.168, 10.273, 24.681], [1.667, 7.831, 24.633], [8.671, 5.019, 24.687], [5.088, 5.255, 19.189], [8.57, 0.463, 18.856], [6.92, 9.125, 24.261], [8.741, 3.994, 20.427], [1.67, 6.46, 23.163], [6.92, 0.093, 22.866], [3.417, 7.871, 22.678], [8.627, 7.198, 20.836], [3.555, 3.236, 15.639], [3.682, 1.484, 19.025], [6.88, 3.944, 15.38], [5.426, 8.349, 15.76], [1.617, 0.276, 18.318], [7.842, 9.416, 11.725], [9.167, 3.461, 16.648], [8.174, 0.849, 16.926], [9.052, 4.611, 14.055], [5.482, 1.721, 16.486], [1.838, 7.06, 15.515], [8.753, 5.647, 18.35], [6.075, 0.076, 14.78], [10.221, 0.67, 14.214], [5.682, 6.05, 14.4]]}, "structure_after_r2SCAN": {"cell_angstrom": [10.5, 10.5, 30.0], "elements": "O Si Si Si O O O Si O O O Si Si O Si O Si Si Si O Si O O Si O O O Si Si O O O O O Si O O Si O O Si O O O O Si O O Si O O O O Si O Si O O O Si Si O O Si O O O O O O O O O O O O O O O Hf O O O Hf O O O Hf O O Hf O Hf O O O O Hf O O O Hf O O Hf O O Hf Hf Hf O O O Hf O Hf O O O O O Hf Hf Hf Hf O O O Hf Hf O O Hf O O O Hf Hf Hf O Hf O O O Ba O O O Ba O O O Ba O Cs Ba Ba Cs Ba", "tags": "001111000001101110010001101001100011101001111100110101001111100011011110122121111112121212212111211222211221211221212212121221111222122211212221111111111111111", "positions_angstrom": [[3.377, 3.662, 5.99], [4.443, 4.417, 6.974], [7.128, 6.528, 9.162], [3.679, 1.106, 12.421], [7.847, 6.944, 12.729], [1.375, 6.418, 12.018], [4.053, 10.207, 8.439], [3.452, 9.07, 7.436], [10.32, 10.194, 5.804], [0.429, 7.787, 7.087], [9.6, 4.135, 7.302], [3.552, 8.813, 11.929], [4.815, 10.35, 9.874], [0.727, 4.237, 5.346], [0.459, 3.939, 16.4], [3.495, 5.529, 10.677], [0.834, 7.813, 11.346], [1.226, 7.245, 8.436], [0.24, 4.218, 8.42], [3.287, 4.957, 13.354], [5.361, 7.169, 6.918], [0.87, 9.965, 8.259], [9.397, 2.346, 5.313], [8.348, 7.937, 11.622], [0.729, 1.255, 10.124], [4.699, 8.564, 6.532], [8.449, 1.418, 11.293], [9.644, 3.925, 5.715], [10.428, 0.563, 8.934], [1.962, 8.941, 11.61], [9.062, 10.317, 9.431], [4.219, 6.012, 6.851], [7.773, 5.666, 7.946], [6.551, 6.678, 5.926], [1.268, 2.328, 11.219], [4.548, 1.934, 13.421], [10.053, 3.728, 9.779], [0.819, 9.331, 6.759], [0.74, 5.285, 15.513], [2.749, 7.837, 8.274], [1.814, 3.294, 6.193], [8.141, 7.426, 10.058], [2.085, 1.523, 12.384], [4.107, 0.957, 10.83], [1.358, 2.699, 15.911], [2.957, 5.923, 12.173], [6.019, 4.172, 6.582], [0.948, 5.666, 8.532], [7.872, 0.127, 10.484], [6.404, 0.185, 9.767], [9.992, 1.498, 7.68], [9.937, 8.217, 12.01], [1.41, 1.772, 5.783], [3.791, 4.031, 10.097], [2.364, 9.515, 6.308], [7.235, 5.285, 6.436], [3.804, 10.021, 12.98], [5.158, 3.462, 10.828], [0.563, 7.768, 9.788], [8.93, 2.973, 10.808], [6.692, 3.946, 10.557], [4.112, 3.984, 8.499], [5.928, 7.349, 8.446], [10.37, 1.303, 6.099], [6.442, 5.494, 10.187], [10.384, 2.899, 11.933], [1.483, 3.366, 7.791], [4.561, 8.946, 10.677], [3.761, 7.348, 12.565], [7.633, 3.047, 9.604], [2.406, 3.259, 10.512], [8.346, 4.826, 5.32], [10.103, 9.751, 18.479], [3.686, 5.784, 22.165], [10.685, 0.533, 22.162], [8.917, 1.816, 20.318], [7.184, 8.311, 21.975], [6.654, 7.406, 18.081], [5.302, 9.734, 20.028], [3.686, 8.574, 19.897], [5.463, 7.1, 20.289], [6.841, 4.502, 17.845], [4.349, 9.721, 17.576], [10.686, 4.31, 23.551], [2.043, 9.601, 19.722], [8.934, 3.016, 23.922], [7.286, 9.983, 18.535], [1.935, 1.647, 22.444], [3.693, 7.215, 18.34], [5.434, 8.269, 23.93], [3.686, 4.309, 23.547], [5.425, 1.883, 20.298], [5.437, 1.646, 22.445], [10.458, 2.042, 18.251], [0.698, 7.243, 18.195], [0.706, 4.459, 17.971], [3.684, 3.058, 21.961], [5.277, 8.095, 16.791], [7.205, 2.077, 18.436], [1.939, 5.456, 23.981], [3.685, 0.531, 22.159], [8.935, 6.902, 22.462], [1.934, 3.016, 23.915], [7.89, 3.944, 11.749], [2.063, 5.838, 18.781], [8.936, 10.713, 23.978], [10.686, 5.786, 22.169], [6.991, 8.49, 19.857], [10.684, 9.566, 23.557], [7.394, 2.95, 16.457], [2.0, 7.126, 20.384], [5.435, 3.015, 23.917], [10.678, 3.061, 21.964], [10.702, 3.211, 19.83], [5.436, 5.455, 23.98], [0.344, 8.448, 19.769], [10.676, 8.313, 21.976], [8.932, 8.27, 23.937], [1.928, 1.961, 20.291], [7.184, 3.059, 21.962], [3.629, 4.594, 18.249], [8.935, 1.649, 22.447], [7.251, 3.397, 19.926], [5.437, 6.898, 22.458], [7.187, 4.308, 23.55], [4.92, 6.184, 16.343], [5.455, 4.418, 20.085], [1.904, 4.468, 20.2], [5.492, 0.803, 18.459], [3.685, 9.564, 23.554], [7.187, 5.784, 22.167], [1.936, 10.711, 23.976], [3.622, 3.146, 19.864], [5.434, 10.711, 23.976], [1.932, 8.27, 23.929], [8.937, 5.457, 23.982], [5.329, 5.69, 18.544], [8.887, 0.811, 18.302], [7.185, 9.564, 23.556], [8.981, 4.413, 19.78], [1.935, 6.899, 22.459], [7.186, 0.531, 22.162], [3.683, 8.309, 21.973], [8.884, 7.638, 20.128], [3.852, 3.42, 15.593], [3.839, 1.942, 18.277], [6.954, 3.84, 14.78], [5.904, 8.549, 15.06], [1.879, 0.576, 17.652], [7.725, 9.466, 11.64], [9.32, 3.798, 16.241], [8.496, 1.153, 16.327], [9.387, 4.874, 13.728], [5.763, 1.638, 16.426], [2.04, 7.587, 15.368], [8.968, 6.094, 17.756], [6.432, 0.381, 14.335], [10.333, 0.73, 14.148], [5.809, 6.016, 13.908]]}, "run_times": ["melt and quench of 2 cells with the learned potential PET-MAD, 64 runs (159 atoms): 1,975 to 6,452 s each on 4 vCPUs (AMD EPYC, Intel Xeon).", "r²SCAN relaxation, 127 runs (159 atoms): 155 to 1,009 s each on 16 vCPUs (AMD EPYC, Intel Xeon).", "HSE06 single point, 4 runs (159 atoms): 439 to 896 s each on 16 vCPUs (AMD EPYC, Intel Xeon).", "r²SCAN relaxation (159 atoms): 468 s on 16 vCPUs (AMD EPYC)."]}